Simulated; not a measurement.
{"material": "amorphous Si₀.₉Ga₀.₁O₁.₄₂N₀.₃₅ on Ga₂AsSb", "family": "amorphous insulators on silicon, germanium and other cubic channels", "design": {"channel": "Ga2AsSb", "host": "Si", "guest": "Ga", "share": 0.1, "nitrogen": 0.2}, "what": "one cell of amorphous Si₀.₉Ga₀.₁O₁.₄₂N₀.₃₅", "formula": "Ga4N16O60Si39", "method": "Quenched from the melt with the learned potential PET-MAD, which also gave the vibrations, and relaxed with its cell in r²SCAN (our DFT code). The gap with vibrations is from one snapshot, so its difference from the gap at rest is noisy. A gap is at Γ. It passes over one filled level for every 20 anions, and up to as many empty ones that are spread over fewer than ten atoms. The optical permittivity is from r²SCAN in VASP.", "check_against_measurements": {"summary": "This method failed its check, against internal photoemission from one group on 12 channels and photoemission from seven groups on silicon. Between channels, a change in the insulator's conduction edge over the channel's valence edge was 0.68 eV off (root mean square), where 0.5 was allowed and predicting no change gives 0.70. A change of insulator was 0.69 eV off for electrons, against 0.64, and 0.87 for holes, against 0.92. Without silica, both were about twice as far off as predicting no change. Against internal photoemission, the conduction edges of insulators other than silica lay 0.5 eV too low on silicon, on average, and 0.5 eV too high on germanium. Barriers for holes were 0.7 eV too high on average, and Al₂O₃'s and HfO₂'s on silicon 0.9 to 2.3 eV too high. Nine of the alloy channels weren't compared, SiGe among them. The channel's gap, which the barrier for electrons subtracts, is unchecked, as are the density, the permittivity and the bonds.", "properties": {}}, "caveats": ["By our own rule, a cell is partly crystallised if its cations' strongest Bragg peak is over half a perfect crystal's. Glassy ones have 0.15 to 0.4 of it, and some lie between.", "The hybrid's gaps of these glasses can miss those of real films by about 2 eV either way. Silica's is 9.9 eV against a measured 8.9 (Afanas'ev and Stesmans, 2000)."], "quench_ps": 13.8, "partly_crystallised": false, "density_g_cm3": 2.399, "optical_permittivity_zz": 2.417, "gap_ev": {"r2scan": 4.918, "hse06": 5.829, "dielectric_dependent_pbe0": 8.177, "dielectric_dependent_pbe0_with_vibrations": 8.03}, "cations": {"Ga": {"anions_around": 3.5, "median_bond_angstrom": 1.84}, "Si": {"anions_around": 3.974, "median_bond_angstrom": 1.634}}, "largest_force_left_ev_angstrom": 0.033, "structure_from_learned_potential": {"lattice_angstrom": [[12.12, 0.0, 0.0], [0.0, 12.12, 0.0], [0.0, 0.0, 12.12]], "sites_fractional": [["N", 0.9778, 0.2627, 0.1469], ["O", 0.1824, 0.3699, 0.818], ["N", 0.8663, 0.8731, 0.0382], ["O", 0.6206, 0.4363, 0.1058], ["N", 0.1454, 0.4508, 0.3771], ["O", 0.4552, 0.1693, 0.5913], ["O", 0.6408, 0.7574, 0.6742], ["Si", 0.0753, 0.2908, 0.814], ["O", 0.6525, 0.5169, 0.3001], ["O", 0.7938, 0.6884, 0.3572], ["O", 0.1117, 0.1623, 0.8116], ["N", 0.8263, 0.6703, 0.584], ["O", 0.0114, 0.693, 0.7349], ["N", 0.5482, 0.7385, 0.0243], ["Si", 0.8823, 0.7087, 0.7113], ["O", 0.1985, 0.6582, 0.3279], ["Si", 0.7139, 0.5096, 0.0459], ["Si", 0.5139, 0.8111, 0.9027], ["O", 0.3155, 0.4964, 0.2289], ["O", 0.4126, 0.6757, 0.1852], ["N", 0.1119, 0.8789, 0.3285], ["Si", 0.4037, 0.2648, 0.3005], ["Si", 0.3738, 0.1693, 0.698], ["Si", 0.2926, 0.3999, 0.7524], ["Si", 0.0182, 0.1846, 0.2552], ["O", 0.0093, 0.5821, 0.1043], ["Si", 0.5136, 0.7611, 0.1601], ["O", 0.1264, 0.2739, 0.5152], ["O", 0.5546, 0.0123, 0.484], ["Si", 0.1205, 0.9586, 0.208], ["Si", 0.115, 0.5389, 0.0327], ["Si", 0.9959, 0.8927, 0.9975], ["O", 0.1342, 0.9498, 0.5422], ["O", 0.4224, 0.0994, 0.8024], ["Si", 0.4488, 0.0931, 0.4801], ["O", 0.3427, 0.2288, 0.1864], ["Ga", 0.2819, 0.8631, 0.8117], ["O", 0.1448, 0.5831, 0.553], ["O", 0.3692, 0.2923, 0.7486], ["N", 0.7709, 0.6098, 0.1327], ["Si", 0.681, 0.9934, 0.5206], ["O", 0.6863, 0.9741, 0.6557], ["Si", 0.6833, 0.6562, 0.596], ["N", 0.617, 0.7386, 0.2515], ["O", 0.8311, 0.8307, 0.7443], ["Ga", 0.6368, 0.7762, 0.3968], ["O", 0.8359, 0.4563, 0.0247], ["O", 0.961, 0.0203, 0.4435], ["N", 0.6405, 0.5483, 0.9249], ["Si", 0.3744, 0.0342, 0.9076], ["Si", 0.2532, 0.5353, 0.3409], ["O", 0.336, 0.0215, 0.4849], ["Si", 0.1785, 0.3134, 0.397], ["Ga", 0.7554, 0.8638, 0.955], ["O", 0.1341, 0.4088, 0.0567], ["O", 0.3351, 0.5496, 0.4469], ["N", 0.2331, 0.7174, 0.8194], ["O", 0.2585, 0.1129, 0.6565], ["Si", 0.3446, 0.6381, 0.7806], ["O", 0.0356, 0.0572, 0.2262], ["O", 0.2281, 0.6027, 0.0667], ["Si", 0.2829, 0.1352, 0.1115], ["Si", 0.1291, 0.0901, 0.9218], ["O", 0.4983, 0.3556, 0.2738], ["O", 0.3002, 0.9028, 0.6703], ["O", 0.3457, 0.6387, 0.6454], ["O", 0.7076, 0.3041, 0.2526], ["Si", 0.0956, 0.6957, 0.8447], ["Si", 0.6992, 0.8645, 0.729], ["O", 0.463, 0.8873, 0.1691], ["O", 0.9597, 0.8116, 0.4771], ["O", 0.7599, 0.0919, 0.4813], ["O", 0.2763, 0.4345, 0.6248], ["O", 0.2368, 0.0082, 0.8892], ["Si", 0.2528, 0.9948, 0.5876], ["O", 0.0855, 0.5769, 0.9067], ["Si", 0.3381, 0.9036, 0.2146], ["O", 0.9786, 0.426, 0.5261], ["Si", 0.8859, 0.1313, 0.4534], ["O", 0.3806, 0.1018, 0.021], ["O", 0.8182, 0.6266, 0.8054], ["Si", 0.0687, 0.2891, 0.0476], ["O", 0.343, 0.5075, 0.8156], ["O", 0.8911, 0.4615, 0.2458], ["O", 0.6114, 0.6573, 0.4875], ["Si", 0.2765, 0.555, 0.5669], ["O", 0.0073, 0.3023, 0.9275], ["Si", 0.217, 0.7865, 0.3068], ["O", 0.0238, 0.0113, 0.9361], ["N", 0.4099, 0.9, 0.8995], ["Si", 0.5133, 0.6151, 0.9579], ["N", 0.9112, 0.2076, 0.3418], ["Si", 0.0085, 0.3041, 0.5746], ["O", 0.1371, 0.2278, 0.3043], ["O", 0.457, 0.1596, 0.3646], ["N", 0.4665, 0.6843, 0.8421], ["N", 0.1662, 0.1759, 0.0335], ["O", 0.9212, 0.2057, 0.5599], ["O", 0.3335, 0.8509, 0.343], ["O", 0.3124, 0.312, 0.3876], ["Si", 0.8915, 0.5281, 0.1328], ["Si", 0.0593, 0.5165, 0.4695], ["Si", 0.0425, 0.9161, 0.4476], ["Si", 0.7118, 0.6312, 0.2583], ["O", 0.7159, 0.8778, 0.4645], ["Ga", 0.8561, 0.3137, 0.2427], ["O", 0.0092, 0.3239, 0.7058], ["N", 0.641, 0.8644, 0.859], ["Si", 0.6195, 0.3999, 0.2383], ["O", 0.2466, 0.8088, 0.1751], ["O", 0.0491, 0.7987, 0.9143], ["O", 0.074, 0.8919, 0.1041], ["Si", 0.8903, 0.6985, 0.4565], ["Si", 0.3447, 0.5773, 0.1257], ["O", 0.6545, 0.5499, 0.6843], ["N", 0.2562, 0.0162, 0.1869], ["Si", 0.6987, 0.5746, 0.805], ["O", 0.9785, 0.6079, 0.4186], ["O", 0.4308, 0.5374, 0.0283]]}, "structure_after_r2scan": {"lattice_angstrom": [[11.865, -0.388, -0.078], [-0.388, 12.19, -0.016], [-0.078, -0.016, 12.256]], "sites_fractional": [["N", 0.9776, 0.2545, 0.1387], ["O", 0.1898, 0.3523, 0.8092], ["N", 0.8659, 0.8382, 0.0388], ["O", 0.6138, 0.4372, 0.1074], ["N", 0.1423, 0.4517, 0.3805], ["O", 0.4641, 0.1724, 0.5973], ["O", 0.6373, 0.7619, 0.6699], ["Si", 0.0761, 0.2729, 0.8097], ["O", 0.659, 0.5189, 0.2998], ["O", 0.797, 0.6888, 0.3605], ["O", 0.104, 0.1451, 0.8142], ["N", 0.8192, 0.6688, 0.5865], ["O", 0.0106, 0.6974, 0.7342], ["N", 0.5599, 0.7547, 0.0231], ["Si", 0.8801, 0.7149, 0.7099], ["O", 0.1976, 0.6649, 0.3403], ["Si", 0.7098, 0.5111, 0.0458], ["Si", 0.5179, 0.8218, 0.9], ["O", 0.3092, 0.5099, 0.2314], ["O", 0.4141, 0.6891, 0.1818], ["N", 0.1141, 0.8826, 0.3339], ["Si", 0.4032, 0.2669, 0.3074], ["Si", 0.3831, 0.1786, 0.7028], ["Si", 0.3013, 0.3995, 0.7495], ["Si", 0.0162, 0.1792, 0.247], ["O", 0.0142, 0.5807, 0.0954], ["Si", 0.5231, 0.7725, 0.1582], ["O", 0.1277, 0.272, 0.513], ["O", 0.5405, 0.0092, 0.4894], ["Si", 0.1221, 0.9568, 0.2106], ["Si", 0.1157, 0.5364, 0.0233], ["Si", 0.997, 0.8744, 0.003], ["O", 0.1184, 0.9672, 0.547], ["O", 0.4259, 0.1106, 0.8082], ["Si", 0.4458, 0.0977, 0.4862], ["O", 0.3448, 0.2297, 0.1911], ["Ga", 0.2817, 0.8659, 0.8111], ["O", 0.1477, 0.5752, 0.5598], ["O", 0.3884, 0.3038, 0.7478], ["N", 0.7775, 0.6075, 0.1342], ["Si", 0.6703, 0.9893, 0.5169], ["O", 0.6907, 0.9773, 0.6497], ["Si", 0.6722, 0.6569, 0.5983], ["N", 0.6248, 0.7386, 0.2479], ["O", 0.8375, 0.838, 0.7354], ["Ga", 0.6292, 0.7635, 0.396], ["O", 0.829, 0.4563, 0.0213], ["O", 0.9473, 0.0093, 0.4273], ["N", 0.636, 0.5555, 0.9295], ["Si", 0.3791, 0.0397, 0.9106], ["Si", 0.251, 0.544, 0.3447], ["O", 0.3228, 0.033, 0.4904], ["Si", 0.1769, 0.3164, 0.3961], ["Ga", 0.7514, 0.8493, 0.9578], ["O", 0.1351, 0.4084, 0.0478], ["O", 0.3386, 0.5571, 0.4485], ["N", 0.2354, 0.7174, 0.8158], ["O", 0.2591, 0.1261, 0.6632], ["Si", 0.3456, 0.6411, 0.7811], ["O", 0.0394, 0.0542, 0.2202], ["O", 0.2311, 0.6066, 0.0586], ["Si", 0.2879, 0.1351, 0.1114], ["Si", 0.1284, 0.0807, 0.9258], ["O", 0.4995, 0.3612, 0.2816], ["O", 0.2852, 0.9151, 0.674], ["O", 0.3529, 0.6421, 0.6478], ["O", 0.7062, 0.3066, 0.2462], ["Si", 0.096, 0.6919, 0.843], ["Si", 0.7041, 0.87, 0.7237], ["O", 0.4724, 0.8953, 0.171], ["O", 0.9639, 0.8059, 0.483], ["O", 0.7479, 0.087, 0.4648], ["O", 0.2859, 0.4342, 0.6232], ["O", 0.2382, 0.0065, 0.8947], ["Si", 0.2421, 0.0085, 0.5949], ["O", 0.0837, 0.5697, 0.8979], ["Si", 0.3449, 0.9068, 0.2157], ["O", 0.9761, 0.4126, 0.5297], ["Si", 0.8791, 0.1207, 0.4389], ["O", 0.3881, 0.1069, 0.0236], ["O", 0.8122, 0.638, 0.806], ["Si", 0.0714, 0.2834, 0.0415], ["O", 0.3412, 0.5113, 0.8162], ["O", 0.9015, 0.4554, 0.237], ["O", 0.6004, 0.649, 0.4889], ["Si", 0.2828, 0.5549, 0.5687], ["O", 0.0093, 0.2892, 0.9214], ["Si", 0.2186, 0.7928, 0.3144], ["O", 0.022, 0.9959, 0.9454], ["N", 0.4149, 0.9082, 0.8975], ["Si", 0.5158, 0.6267, 0.9615], ["N", 0.9053, 0.1969, 0.3286], ["Si", 0.0079, 0.2917, 0.5718], ["O", 0.1344, 0.2312, 0.3019], ["O", 0.4558, 0.166, 0.3733], ["N", 0.4684, 0.6919, 0.847], ["N", 0.1702, 0.1734, 0.0319], ["O", 0.9197, 0.1901, 0.5475], ["O", 0.3418, 0.8612, 0.3453], ["O", 0.3132, 0.3175, 0.3892], ["Si", 0.8934, 0.5257, 0.1288], ["Si", 0.0567, 0.5095, 0.4756], ["Si", 0.0374, 0.9182, 0.4469], ["Si", 0.7184, 0.6347, 0.2557], ["O", 0.6996, 0.8742, 0.4646], ["Ga", 0.8579, 0.3077, 0.2337], ["O", 0.0073, 0.3006, 0.7025], ["N", 0.6477, 0.8731, 0.8522], ["Si", 0.622, 0.4022, 0.2379], ["O", 0.2467, 0.8082, 0.1833], ["O", 0.0584, 0.7896, 0.9205], ["O", 0.0727, 0.8812, 0.1123], ["Si", 0.8895, 0.6916, 0.4631], ["Si", 0.344, 0.586, 0.1268], ["O", 0.6386, 0.5552, 0.6898], ["N", 0.2621, 0.0146, 0.1846], ["Si", 0.6895, 0.5809, 0.8079], ["O", 0.9731, 0.5986, 0.4324], ["O", 0.4337, 0.5477, 0.0351]]}, "run_times": ["r²SCAN and HSE06 on the channel's crystal in our DFT code (8 atoms): 91 s on 16 vCPUs (AMD EPYC).", "melt, quench and vibrations of the glass with PET-MAD, 6 runs (119 atoms): 2,761 to 3,071 s each on 4 vCPUs (AMD EPYC).", "r²SCAN relaxation of the glass in our DFT code, 5 runs (119 atoms): 201 to 391 s each on 16 vCPUs (Intel Xeon).", "levels of the glass in our DFT code, once with HSE06 and twice with dielectric-dependent PBE0, 5 runs (119 atoms): 186 to 902 s each on 16 vCPUs (AMD EPYC, Intel Xeon).", "r²SCAN relaxation of the glass in our DFT code, with no result: 1,004 s on 16 vCPUs (Intel Xeon).", "melt and quench of the insulator on the channel with PET-MAD, 10 runs (265 atoms): 810 to 1,502 s each on 16 vCPUs (AMD EPYC, Intel Xeon).", "r²SCAN relaxation of the stack in our DFT code, 10 runs (265 atoms): 335 to 1,090 s each on 16 vCPUs (AMD EPYC, Intel Xeon)."]}